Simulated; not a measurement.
{"formula": "CaPt4Ga6", "space_group": "P-6m2", "property": "electric field gradients and quadrupole couplings", "method": {"name": "r²SCAN", "program": "dft", "known_error": "In our tests on 74 crystals, 83 quadrupole couplings of various elements lay typically 10% from the measured ones, and within 25% four times in five, though small ones can be far off."}, "notes": ["Spin–orbit coupling is left out, which can move the gradients at and beside Pt. In our tests it moved some heavy elements' by next to nothing, and Bi's in Bi₂Se₃ by over half."], "caution": "Some of these results are doubtful; see the notes after them.", "values": {"sites": null}, "structure": {"cell": {"a": 7.405, "c": 3.94}, "sites": [["Ca", "1a", 0, 0, 0], ["Pt", "1c", "1/3", "2/3", 0], ["Pt", "3k", 0.7971, 0.2029, 0.5], ["Ga", "3j", 0.5314, 0.4686, 0], ["Ga", "3k", 0.1932, 0.8068, 0.5]], "relaxed_in": "r²SCAN", "starting_structure": "a calculated one from the Alexandria database"}, "ground_state": {"method": "r²SCAN", "program": "dft", "energy_above_hull_meV_per_atom": 14, "magnetic_order": "none"}, "notes_on_the_results": {"notes": ["The gradients are for atoms at rest. Vzz is the tensor's principal value of largest size, in 10²¹ V/m², and η its asymmetry. A site's number counts its element's sites in the structure's order. None is given as a value, since a gradient at Pt didn't settle.", "The gradient at Pt1 didn't settle, since its Vzz of about −4.36 changes by 1.73 on a coarser mesh of k-points.", "At Pt2, Vzz = +11.8 along c and η = 0.23. A coarser mesh of k-points changes it by 8%.", "By Löwdin's projections, Pt2's d orbitals hold 9.01 electrons, and dxy + dx²−y² − (dxz + dyz)/2 − dz² is −0.04, with z along the axis of Vzz. These counts move charge from anions to cations, so they compare only between sites with like neighbours, and to about 0.03 electron. A positive imbalance makes Vzz more positive, but uneven p orbitals, which aren't counted, often outweigh it.", "Vzz at other sites: Ca −1.49, Ga1 −3.72, Ga2 +4.01.", "At another element's site that isn't called unsure, a coarser mesh of k-points may change the gradient by up to a quarter, or by 0.04 × 10²¹ V/m² where it is small."]}, "run_times": {"this_property": ["r²SCAN single point with electric field gradients (11 atoms, 1,296 k-points, 800 eV cutoff): 42 s on 16 vCPUs (AMD EPYC).", "r²SCAN single point with electric field gradients (11 atoms, 637 k-points, 800 eV cutoff): 82 s on 4 vCPUs (AMD EPYC).", "r²SCAN single point (11 atoms, 637 k-points): 42 s on 4 vCPUs (AMD EPYC).", "Together these used 19 vCPU-minutes."]}}